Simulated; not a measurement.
{"formula": "Ba2SiPo2S2", "space_group": "P2_1/m", "property": "electric field gradients and quadrupole couplings", "method": {"name": "r²SCAN+rVV10", "program": "dft", "known_error": "In our tests on 74 crystals, 83 quadrupole couplings of various elements lay typically 10% from the measured ones, and within 25% four times in five, though small ones can be far off."}, "notes": ["The gradients are for atoms at rest. Vzz is the tensor's principal value of largest size. A coupling is the size of eQVzz/h, for the isotope's tabulated quadrupole moment Q (Stone, IAEA, INDC(NDS)-0833, 2021). A site's number counts its element's sites in the structure's order.", "Spin–orbit coupling is left out, which can move the gradients at and beside Po. In our tests it moved some heavy elements' by next to nothing, and Bi's in Bi₂Se₃ by over half.", "We haven't compared a gradient at Po1 and Po2 with measurement, so the known error doesn't cover it.", "The remaining notes are on the crystal's structure and ground state.", "Nearly all the compounds of Po from which the hull is built are copies of like elements' compounds, so a missing competing phase is likelier than usual.", "Without spin–orbit coupling, the gap in r²SCAN+rVV10 of a compound of Pb, Bi or Po can be far wider than the real one, as it is in PbTe and Bi₂Te₃.", "With spin–orbit coupling a gap in r²SCAN+rVV10 is usually too narrow, so it needn't be nearer the real one than the gap without."], "structure": {"cell": {"a": 7.353, "b": 7.08, "c": 9.154, "beta": 108.11}, "sites": [["Ba", "2e", 0.2016, 0.25, 0.0517], ["Ba", "2e", 0.2104, 0.25, 0.5509], ["Si", "2e", 0.7923, 0.25, 0.6974], ["Po", "2e", 0.6202, 0.25, 0.402], ["Po", "2e", 0.6169, 0.25, 0.9064], ["S", "4f", 0.0205, 0.5115, 0.2544]], "relaxed_in": "r²SCAN+rVV10", "starting_structure": "a guess, made by putting other elements into another crystal's structure, with its cell estimated from like compounds, by learned potentials and a fit to DFT's volumes"}, "values": {"sites": {"Ba1": {"Vzz_1e21_V_per_m2": 6.98, "asymmetry": 0.14, "isotope": "137Ba", "quadrupole_coupling_size_MHz": 39.8, "highest_NQR_line_MHz": 20.0}, "Ba2": {"Vzz_1e21_V_per_m2": 4.15, "asymmetry": 0.76, "isotope": "137Ba", "quadrupole_coupling_size_MHz": 23.7, "highest_NQR_line_MHz": 12.9}, "Si": {"Vzz_1e21_V_per_m2": 1.12, "asymmetry": 0.19}, "Po1": {"Vzz_1e21_V_per_m2": 109, "asymmetry": 0.17}, "Po2": {"Vzz_1e21_V_per_m2": 105, "asymmetry": 0.13}, "S": {"Vzz_1e21_V_per_m2": 9.9, "asymmetry": 0.06, "Vzz_axis": "towards a neighbouring Si", "isotope": "33S", "quadrupole_coupling_size_MHz": 16.6, "highest_NQR_line_MHz": 8.31}}}, "ground_state": {"method": "r²SCAN+rVV10", "program": "dft", "energy_above_hull_meV_per_atom": 0, "magnetic_order": "none"}, "notes_on_the_results": {"notes": ["Among the atoms of S, Vzz lies along 2 different directions.", "By Löwdin's projections, S's p orbital along the axis of Vzz holds 1.36 electrons, and the two across it 1.67 each on average. These counts move charge from anions to cations, so they compare only between sites with like neighbours, and to about 0.03 electron. In our tests such counts followed large changes of a gradient, but not always those of about 10%."]}, "run_times": {"this_property": ["r²SCAN+rVV10 single point with electric field gradients (14 atoms, 90 k-points): 15 s on 16 vCPUs (Intel Xeon).", "r²SCAN+rVV10 single point (14 atoms, 90 k-points): 11 s on 16 vCPUs (AMD EPYC).", "Together these used 6.9 vCPU-minutes."]}}